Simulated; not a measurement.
{"title": "the dangling bond of (*Ge)₂(*SiH)Ge• taking F from SF₄, on Si₀.₅Ge₀.₅(100)-(2×1), with one H on each dimer atom", "sort": "a dangling bond's halogenation", "process": "chemical etching, by neutral molecules or atoms in a vacuum, with no ions, light or solvent", "equation": "(*Ge)₂(*SiH)Ge• + SF₄(g) → (*Ge)₂(*SiH)GeF + SF₃(g)", "notation": "A star marks an atom that is bound to the rest of the solid, a dot a dangling bond, and (g) one molecule or atom in the gas.", "surface": "Si₀.₅Ge₀.₅(100)-(2×1), with one H on each dimer atom. On the reacting Ge atom, H was taken off, which leaves a dangling bond.", "molecules": ["SF₄, sulfur tetrafluoride"], "series": [{"series": "A dangling bond takes a halogen from a molecule (the surface: Si₀.₅Ge₀.₅(100)-(2×1), with one H on each dimer atom; the site: 1; the atom's end groups: none; the atom's bonds to the solid: 3)", "what_changes": "the etchant", "here": "SF₄"}, {"series": "A dangling bond takes a halogen from a molecule (the etchant: SF₄; the atom's end groups: none; the atom's bonds to the solid: 3)", "what_changes": "the surface and its site", "here": "Si₀.₅Ge₀.₅(100)-(2×1), with one H on each dimer atom; site 1; (*Ge)₂(*SiH)Ge"}], "method": {"slab": "The slab was cut from the bulk crystal, with 7 atomic layers and an H-capped back. The lowest 2 layers and their H are held. For this record DFT relaxed all but the 32 held atoms of the slab's 79 (Ge₂₈Si₂₈H₂₃), in a periodic cell of 11.07 by 11.07 Å at 90° (1.22 nm²) that is 27.5 Å high. The cell's sides and the held atoms' places were set beforehand, with our DFT code, another plane-wave PAW code.", "dft": "Plane-wave PAW DFT in VASP 6.6.1, with a cutoff of 500 eV, a 2×2 mesh of k-points shifted from Γ by 0.5 and 0.5 of a step, Gaussian smearing of 0.01 eV and a dipole correction. Each gas is one molecule in a box, at the same cutoff. The PAW datasets are VASP's F_GW_new, Ge_GW, Ge_d, H_GW, S_h and Si, whose projectors are applied in real space on slabs. Of an element's two, the one with the d shell as valence is for its atoms in the bonds that the search named, those that leave, those bound to N, O or F before the step, and a gas's. Structures were converged on r²SCAN+rVV10's own forces, to 0.03 eV/Å unless a doubt says otherwise, by our optimiser, in which a learned potential only chooses the next point. Each energy is then a single point from a fresh start, with its total moment held at a whole number. Where a closed shell on a slab had orbitals that polarise easily, or a narrow gap, a start with opposed moments was tried too, and a triplet if that won, if the gap was narrow or, in r²SCAN+rVV10, if one atom had filled and empty levels close together. A molecule with a small gap was tried at other total moments. Other methods began from r²SCAN+rVV10's moments, and on a slab kept an open shell's total. The lowest state is given, and that search can miss a lower one. The values in HSE06-D3(BJ), rev-vdW-DF2 and RPBE are such single points on r²SCAN+rVV10's structures, and not those methods' own minima or saddles. RPBE has no dispersion term, so can put a state that dispersion binds, as it does a large adsorbed molecule, far too high. Short launches in RPBE start each run, seed its spins, and print the charges of r²SCAN+rVV10's orbitals, which they then hold still. Their energies and forces, of which VASP can warn, aren't used. HSE06's exact exchange is on VASP's coarser grid (PRECFOCK = Fast), which by an estimate puts about 1% of such cases off by 0.02 to 0.05 eV, or over 10% of a small value.", "search": "Paths were searched with the potential PET-MAD (PET-MAD-S 1.6, learned from r²SCAN without spin), with D3(BJ) added. From 2 choices of reacting atoms it relaxed 112 poses with the bonds half made, tried to climb from 16 of them to saddles, and drove the bonds from 10 other starts, and found 12 paths, repeats included. 5 of the lowest paths were then tried in DFT. The record gives one that runs downhill from the gas if there is one, and otherwise the lowest, preferring those without side reactions. Each saddle has a negative curvature in DFT, and was followed down on both sides. A lower path, or another reaction altogether, may exist. Any barrier between the gas and the path's start wasn't searched for in DFT. Beside those counts, a second search from 40 new starts, with another learned potential, offered DFT two further paths. The path that is given came from it. The lowest product was also sought by a second search, from new starts.", "clusters": "A value “on a cluster” is the slab's in HSE06-D3(BJ), plus the named method's less HSE06-D3(BJ)'s on H9F4Ge3SSi, which is cut from each structure around the reacting atoms, with H on its 8 cut bonds. A gas is its own cluster. Those runs are PySCF's, all-electron and scalar-relativistic (X2C), with density fitting and no counterpoise correction. The functionals are in x2c-TZVPPall with added diffuse functions, and the VV10 and rVV10 terms are evaluated on densities that were converged without them. Whatever the cluster leaves out, such as most of a molecule's binding by dispersion, stays the hybrid's. As a test of the cut, the change from r²SCAN+rVV10 to HSE06-D3(BJ) in the barrier differs by 0.03 eV between cluster and slab, or 6% of that value. In six steps of deposition, ωB97M-V's values on a cluster lay a mean 0.07 eV (6%) from its values on the whole slab in our DFT code, mostly binding more, and 0.19 eV (25%) for one adsorption.", "zero_point_terms": "They are harmonic, from the vibrations of 10 atoms at and around the reacting bonds, with all the others held. DFT's are from central differences of 0.03 Å, which soften the turning of an X–H, so that a free H₂'s or HF's reads up to about 200i cm⁻¹. "}, "known_errors": ["For five abstractions of H from silanes and germane by H or Br atoms in the gas, whose measured activation energies are 0.03 to 0.22 eV, r²SCAN+rVV10 and HSE06-D3(BJ) gave no barrier, and CCSD(T) on r²SCAN+rVV10's paths was 67% too low, so all missed our mark. These checks, and any counts of repeated searches, are from calculations in our DFT code, another code. The quickest 26 of 28 steps that were searched afresh in both codes had the same sort of outcome, though in one a search found only a part of the path. Their r²SCAN+rVV10 barriers and other energies differed by a mean 0.018 eV (under 2%), and by at most 0.05 eV but for two reaction energies (0.13 and 0.28 eV), whose searches probably found different products. The other 2 weren't compared.", "In a random 44 steps with a whole barrier, a harder search from another seed moved that by a mean 0.04 eV (3%), and lowered no highest saddle by over 0.05 eV, but in two it found only a barrier 0.3 or 0.5 eV (5 or 48%) higher. Of eight with a partial or stray path, it lowered one by 1.05 eV (75% of those barriers' mean). Of 11 with no barrier, it gave a saddle in one. ", "Energies are electronic ones, extrapolated to no smearing, with no zero-point, thermal or entropy terms and no spin–orbit coupling. They hold for this slab and coverage, and the slab's size wasn't varied for this case."], "doubts": ["Semilocal DFT spreads an unpaired electron too widely, which usually lowers a radical's barriers, and can remove them.", "The alloy is one random arrangement, with each layer half Ge and every dimer Si–Ge, whereas Ge gathers at a real face.", "Some of these results are doubtful; see the notes after them."], "reacting_bonds": {"mechanism_searched": "The reacting Ge atom takes F from the molecule, whose rest leaves as a radical.", "site_and_mechanism": "directly", "bonds_to_form": ["Ge52–F81"], "bonds_to_break": ["F81–S80"]}, "outcome": "One saddle was found on the path.", "values": [{"quantity": "barrier", "definition": "The energy of the saddle less that of the path's start.", "eV": {"r²SCAN+rVV10": 0.48, "HSE06-D3(BJ)": 0.6, "rev-vdW-DF2": 0.35, "RPBE": 0.52, "ωB97M-V on a cluster": 0.52}, "agreement": "The slab's 3 methods with dispersion span 0.25 eV, or 52% of r²SCAN+rVV10's value.", "zero_point_term_to_add_eV": {"r²SCAN+rVV10": -0.04}}, {"quantity": "saddle's energy from the gas", "definition": "The energy of the saddle less that of the reactants apart. It's negative where the saddle lies below the gas's level.", "eV": {"r²SCAN+rVV10": -0.04, "HSE06-D3(BJ)": 0.23, "rev-vdW-DF2": -0.12, "RPBE": 0.57, "ωB97M-V on a cluster": 0.34}, "agreement": "The slab's 3 methods with dispersion disagree on the sign, and span 0.35 eV. RPBE, without dispersion, has the opposite sign to r²SCAN+rVV10. ωB97M-V on a cluster has the opposite sign to r²SCAN+rVV10.", "zero_point_term_to_add_eV": {"r²SCAN+rVV10": -0.04}}, {"quantity": "reverse barrier", "definition": "The energy of the saddle less that of the path's end.", "eV": {"r²SCAN+rVV10": 1.13, "HSE06-D3(BJ)": 1.13, "rev-vdW-DF2": 1.17, "RPBE": 0.87, "ωB97M-V on a cluster": null}, "agreement": "The slab's 3 methods with dispersion span 0.04 eV, or 4% of r²SCAN+rVV10's value.", "zero_point_term_to_add_eV": {"r²SCAN+rVV10": 0.0}}, {"quantity": "largest rise", "definition": "Each method's own largest rise from one state to a later one, between the reactants and the products, among the states that it calculated. In r²SCAN+rVV10 it's from the path's start to the saddle.", "eV": {"r²SCAN+rVV10": 0.48, "HSE06-D3(BJ)": 0.6, "rev-vdW-DF2": 0.5, "RPBE": 0.57, "ωB97M-V on a cluster": 0.52}, "agreement": "The slab's 3 methods with dispersion span 0.12 eV, or 25% of r²SCAN+rVV10's value.", "zero_point_term_to_add_eV": {"r²SCAN+rVV10": -0.04}}, {"quantity": "adsorption energy", "definition": "The energy of the path's start less that of the reactants apart. It's negative where the gas binds, before any of its bonds parts. In that state it already has a chemical bond to the surface (Ge52–S80 at 2.57 Å). Only places near the reacting sites were searched.", "eV": {"r²SCAN+rVV10": -0.52, "HSE06-D3(BJ)": -0.37, "rev-vdW-DF2": -0.48, "RPBE": 0.05, "ωB97M-V on a cluster": -0.18}, "agreement": "The slab's 3 methods with dispersion agree on the sign, and span 0.15 eV, or 29% of r²SCAN+rVV10's value. RPBE, without dispersion, has the opposite sign to r²SCAN+rVV10.", "zero_point_term_to_add_eV": {"r²SCAN+rVV10": -0.01}}, {"quantity": "reaction energy", "definition": "The energy of the products apart less that of the reactants apart. It's negative where the step releases energy. The surface after was relaxed from this path's end, and may not be in its lowest form.", "eV": {"r²SCAN+rVV10": -0.78, "HSE06-D3(BJ)": -0.72, "rev-vdW-DF2": -0.79, "RPBE": -0.85, "ωB97M-V on a cluster": -0.69}, "agreement": "The slab's 3 methods with dispersion agree on the sign, and span 0.07 eV, or 9% of r²SCAN+rVV10's value. RPBE, without dispersion, has the same sign as r²SCAN+rVV10.", "zero_point_term_to_add_eV": {"r²SCAN+rVV10": -0.06}}, {"quantity": "reaction energy before anything leaves", "definition": "The energy of the path's end less that of the reactants apart.", "eV": {"r²SCAN+rVV10": -1.17, "HSE06-D3(BJ)": -0.9, "rev-vdW-DF2": -1.29, "RPBE": -0.31, "ωB97M-V on a cluster": null}, "agreement": "The slab's 3 methods with dispersion agree on the sign, and span 0.39 eV, or 33% of r²SCAN+rVV10's value. RPBE, without dispersion, has the same sign as r²SCAN+rVV10.", "zero_point_term_to_add_eV": {"r²SCAN+rVV10": -0.05}}, {"quantity": "desorption energy of what leaves", "definition": "The energy of the products apart less that of the path's end. It includes the surface's relaxation afterwards, and no barrier to it was searched for. At the path's end that radical has taken 0.5 of an electron from the surface, by Bader's charges. Semilocal functionals favour such transfers, so the values of those with dispersion are probably too high.", "eV": {"r²SCAN+rVV10": 0.39, "HSE06-D3(BJ)": 0.18, "rev-vdW-DF2": 0.5, "RPBE": -0.55, "ωB97M-V on a cluster": null}, "agreement": "The slab's 3 methods with dispersion agree on the sign, and span 0.32 eV, or 82% of r²SCAN+rVV10's value. RPBE, without dispersion, has the opposite sign to r²SCAN+rVV10.", "zero_point_term_to_add_eV": {"r²SCAN+rVV10": -0.01}}], "rate_constants": {"about": "log₁₀ of rates in s⁻¹ over one saddle at one site, by harmonic transition-state theory. Each takes its method's energies, and r²SCAN+rVV10's quantum vibrations of the atoms that the zero-point terms cover, with those under 50 cm⁻¹ raised to that. The spread is that of the methods with dispersion. It isn't the whole error, since tunnelling, other paths, anharmonic motion and the other atoms' entropy are left out. None is given where a barrier is too low for the theory, or from a molecule that the method binds by under 3kT. They haven't been checked against measurements, and aren't rates of growth or etching.", "tables": [{"of": "From the gas over the saddle. It's for a free site and an ideal gas at 1 Torr, and holds while adsorbed molecules mostly desorb again. None is given where they would mostly fill the site.", "rates": [{"celsius": 25, "log10_per_second": {"r²SCAN+rVV10": 1.8, "HSE06-D3(BJ)": -2.7, "rev-vdW-DF2": 3.3, "RPBE": -8.3, "ωB97M-V on a cluster": -4.5}, "spread_in_decades": 7.8}, {"celsius": 250, "log10_per_second": {"r²SCAN+rVV10": 1.8, "HSE06-D3(BJ)": -0.7, "rev-vdW-DF2": 2.7, "RPBE": -4.0, "ωB97M-V on a cluster": -1.8}, "spread_in_decades": 4.5}, {"celsius": 600, "log10_per_second": {"r²SCAN+rVV10": 2.0, "HSE06-D3(BJ)": 0.5, "rev-vdW-DF2": 2.6, "RPBE": -1.4, "ωB97M-V on a cluster": -0.1}, "spread_in_decades": 2.7}]}, {"of": "From the path's start over the saddle. The molecule can desorb instead, so this doesn't rank gases by how readily they react.", "rates": [{"celsius": 25, "log10_per_second": {"r²SCAN+rVV10": 5.0, "HSE06-D3(BJ)": 3.0, "rev-vdW-DF2": 7.2, "RPBE": null, "ωB97M-V on a cluster": 4.4}, "spread_in_decades": 4.2}, {"celsius": 250, "log10_per_second": {"r²SCAN+rVV10": 8.4, "HSE06-D3(BJ)": 7.3, "rev-vdW-DF2": 9.7, "RPBE": null, "ωB97M-V on a cluster": 8.1}, "spread_in_decades": 2.4}, {"celsius": 600, "log10_per_second": {"r²SCAN+rVV10": 10.3, "HSE06-D3(BJ)": 9.6, "rev-vdW-DF2": 11.0, "RPBE": null, "ωB97M-V on a cluster": null}}]}, {"of": "Backwards from the path's end over the saddle. The molecule can desorb instead, so this doesn't rank gases by how readily they react.", "rates": [{"celsius": 25, "log10_per_second": {"r²SCAN+rVV10": -7.1, "HSE06-D3(BJ)": -7.1, "rev-vdW-DF2": -7.7, "RPBE": null}, "spread_in_decades": 0.6}, {"celsius": 250, "log10_per_second": {"r²SCAN+rVV10": 1.1, "HSE06-D3(BJ)": 1.1, "rev-vdW-DF2": 0.8, "RPBE": null}, "spread_in_decades": 0.3}, {"celsius": 600, "log10_per_second": {"r²SCAN+rVV10": 5.5, "HSE06-D3(BJ)": null, "rev-vdW-DF2": 5.3, "RPBE": null}}]}]}, "notes": ["A separate search over sites and conformers found no product of this equation alone that lies more than 0.05 eV below this path's.", "ωB97M-V on a cluster gave no energy for the path's end. A closed shell or a doublet on the cluster can't stand for the slab's spin.", "HSE06-D3(BJ)'s values, and any that build on them, are less sure for the path's end, where r²SCAN+rVV10's gap is under 0.3 eV, since exact exchange on so few k-points can open a false gap."], "states": {"about": "All of these are r²SCAN+rVV10's, unless a key names another method. An atom's number is its place in the cell, and a bonded neighbour is any atom within about 1.3 times the sum of the covalent radii, which at a saddle can be a mere contact. Energies count from the surface before the step, with any arriving gas far away. An imaginary wavenumber is from DFT's curvature along a direction that the optimiser's model gave, so its size is roughly a lower limit. Stiff vibrations are the harmonic ones above 1300 cm⁻¹, of the atoms around the reacting bonds alone. An atom's moment is that within its Voronoi cell. A slab's gap and edges are those of the whole thin slab at its k-points, surface states and underside included, so they aren't the material's own. Those points omit Γ, so they can overstate even the slab's gap, and serve only to compare states. Where a molecule has no bound empty level, its LUMO is a state of its box. The dipole is the whole cell's, and is positive where its positive end is on top. Bader's charges are left out where their basins were doubtful, and on a slab with covalent bonds between like atoms, where their signs can mislead. Hirshfeld's are on another scale, and are usually several times smaller. ", "in_order": [{"state": "the surface before the step", "is": "a minimum", "stiff_vibrations_per_cm": [2156], "bonded_neighbours_Å": {"Ge52": "Ge44 2.45, Ge45 2.45, Si49 2.46"}, "hirshfeld_charges_e": {"Ge52": 0.01}, "moments_muB": {"cell": 1.0, "Ge52": 0.59}, "gap_eV": {"r²SCAN+rVV10": 0.89, "HSE06-D3(BJ)": 1.24}, "band_edges_from_the_vacuum_eV": {"r²SCAN+rVV10": {"highest_filled": -4.99, "lowest_empty": -4.1}, "HSE06-D3(BJ)": {"highest_filled": -5.15, "lowest_empty": -3.92}}, "dipole_e_Å": -0.01}, {"state": "the arriving gas", "is": "a molecule of SF₄", "lengths_Å": {"F81–S80": 1.56}, "bonded_neighbours_Å": {"S80": "F81 1.56, F82 1.56, F83 1.67, F84 1.67", "F81": "S80 1.56"}, "hirshfeld_charges_e": {"S80": 0.54, "F81": -0.07}, "homo_lumo_gap_eV": {"r²SCAN+rVV10": 5.7, "HSE06-D3(BJ)": 7.05}}, {"state": "the path's start", "is": "a minimum", "energy_eV": -0.52, "lengths_Å": {"Ge52–F81": 3.0, "F81–S80": 1.59}, "stiff_vibrations_per_cm": [2177], "bonded_neighbours_Å": {"Ge52": "Ge44 2.43, Ge45 2.44, Si49 2.46, S80 2.57", "S80": "F81 1.59, F82 1.62, F84 1.68, F83 1.69, Ge52 2.57", "F81": "S80 1.59"}, "hirshfeld_charges_e": {"Ge52": 0.04, "S80": 0.45, "F81": -0.1}, "moments_muB": {"cell": 1.0, "S80": 0.3, "Ge52": 0.27}, "gap_eV": {"r²SCAN+rVV10": 0.85, "HSE06-D3(BJ)": 1.27}, "dipole_e_Å": -0.44, "other_bonds_since_the_reactants": "Ge52–S80 formed"}, {"state": "the saddle", "is": "a saddle", "energy_eV": -0.04, "lengths_Å": {"Ge52–F81": 2.27, "F81–S80": 1.9}, "angles_deg": {"S80–F81–Ge52": 76}, "imaginary_wavenumber_per_cm": 271, "stiff_vibrations_per_cm": [2184], "bonded_neighbours_Å": {"Ge52": "F81 2.27, Ge45 2.43, Ge44 2.46, Si49 2.45, S80 2.59", "S80": "F82 1.59, F84 1.68, F83 1.71, F81 1.90, Ge52 2.59", "F81": "S80 1.90, Ge52 2.27"}, "hirshfeld_charges_e": {"Ge52": 0.1, "S80": 0.41, "F81": -0.19}, "moments_muB": {"cell": 1.0, "S80": 0.42, "F81": 0.17, "Ge52": 0.11}, "gap_eV": {"r²SCAN+rVV10": 0.85, "HSE06-D3(BJ)": 1.32}, "dipole_e_Å": -0.47}, {"state": "the path's end", "is": "a minimum", "energy_eV": -1.17, "lengths_Å": {"Ge52–F81": 1.76, "F81–S80": 2.99}, "stiff_vibrations_per_cm": [2177], "bonded_neighbours_Å": {"Ge52": "F81 1.76, Si49 2.44, Ge45 2.45, Ge44 2.47", "S80": "F82 1.58, F84 1.69, F83 1.81", "F81": "Ge52 1.76"}, "hirshfeld_charges_e": {"Ge52": 0.18, "S80": 0.36, "F81": -0.25}, "moments_muB": {"cell": 1.0, "S80": 0.36}, "gap_eV": {"r²SCAN+rVV10": 0.13, "HSE06-D3(BJ)": 0.31}, "dipole_e_Å": -0.47}, {"state": "the surface after the step", "is": "a minimum", "lengths_Å": {"Ge52–F81": 1.77}, "stiff_vibrations_per_cm": [2167], "bonded_neighbours_Å": {"Ge52": "F81 1.77, Ge44 2.44, Ge45 2.45, Si49 2.46", "F81": "Ge52 1.77"}, "hirshfeld_charges_e": {"Ge52": 0.18, "F81": -0.26}, "gap_eV": {"r²SCAN+rVV10": 1.65, "HSE06-D3(BJ)": 2.04}, "band_edges_from_the_vacuum_eV": {"r²SCAN+rVV10": {"highest_filled": -5.38, "lowest_empty": -3.73}, "HSE06-D3(BJ)": {"highest_filled": -5.59, "lowest_empty": -3.55}}, "dipole_e_Å": -0.22}, {"state": "the leaving gas", "is": "a molecule of SF₃", "bonded_neighbours_Å": {"S80": "F83 1.58, F84 1.67, F82 1.67"}, "hirshfeld_charges_e": {"S80": 0.45}, "moments_muB": {"molecule": 1.0, "S80": 0.67, "F82": 0.13, "F84": 0.13}, "homo_lumo_gap_eV": {"r²SCAN+rVV10": 2.12, "HSE06-D3(BJ)": 3.3}}]}, "structures": {"about": "Positions in Å of the reacting groups and the atoms that hold them, with the vacuum along +z. The minima and saddles are r²SCAN+rVV10's. The slab is periodic in its plane, so two bonded atoms may be printed a cell apart.", "the path's start": "Ge44 6.81 1.40 13.92; Ge45 9.67 4.25 13.84; Si49 6.04 5.10 15.12; Ge52 7.75 3.34 15.03; S80 8.53 2.53 17.34; F81 8.59 4.05 17.82; F82 8.99 2.03 18.81; F83 10.17 2.68 16.92; F84 6.93 2.48 17.85", "the saddle": "Ge44 6.80 1.38 13.93; Ge45 9.67 4.26 13.82; Si49 6.03 5.10 15.13; Ge52 7.76 3.36 15.02; S80 8.80 2.09 17.03; F81 8.48 3.96 17.09; F82 9.36 2.28 18.51; F83 10.36 2.53 16.46; F84 7.26 1.94 17.68", "the path's end": "Ge44 6.79 1.42 14.01; Ge45 9.64 4.23 13.85; Si49 5.98 5.17 15.10; Ge52 7.69 3.43 15.11; S80 8.63 0.35 16.16; F81 8.02 3.20 16.83; F82 9.27 0.65 17.58; F83 9.82 1.54 15.50; F84 7.56 -0.72 16.92"}, "notes_on_the_results": {"doubts": ["The relaxation of the leaving gas ran out of steps, with a largest force of 0.04 eV/Å."]}, "run_times": ["search for the step's paths with the learned potential PET-MAD and D3(BJ) (84 atoms): 890 s on 16 vCPUs (AMD EPYC).", "starts for a second search with the learned potential PET-MAD and D3(BJ) (84 atoms): 343 s on 8 vCPUs (AMD EPYC).", "searches for saddles and their ends with a learned potential, and not DFT (84 atoms): 69 s on one shared H100.", "single points on a second search's paths with the learned potential PET-MAD and D3(BJ) (84 atoms): 71 s on 4 vCPUs (Intel Xeon).", "search for the lowest product with the learned potential PET-MAD and D3(BJ) (84 atoms): 125 s on 16 vCPUs (AMD EPYC).", "first guesses at the step's saddles with the learned potential PET-MAD and D3(BJ) (84 atoms): 385 s on 16 vCPUs (AMD EPYC).", "relaxations with a learned potential, and not DFT (80 atoms): 12 s on one shared H100.", "checks of the proposed structures with the learned potential PET-MAD and D3(BJ) (84 atoms): 49 s on 8 vCPUs (AMD EPYC).", "single points of a molecule or a capped cluster in HSE06-D3(BJ), ωB97M-V, r²SCAN+rVV10, in a triple-zeta basis, in PySCF, 4 runs (4 to 14 atoms): 43 to 225 s each on 8 vCPUs (AMD EPYC, Intel Xeon).", "single points of a molecule or a capped cluster in HSE06-D3(BJ), ωB97M-V, r²SCAN+rVV10, in a triple-zeta basis, in PySCF, 2 runs (18 atoms): 374 to 439 s each on 16 vCPUs (AMD EPYC)."]}